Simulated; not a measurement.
{"series": "Guests put into the same voids of amorphous TiB₂, in which only the guest changes", "guest": "Al", "host": "amorphous TiB₂", "what": "One extra Al atom, put in turn into each cell's roomiest void and the roomiest that lies 4.5 Å or more from that, and the lowest way that was found out of the place in which it comes to rest. That can be the site of a host atom, which it has pushed away. These are single hops, often uphill or with neighbours moving too, and not a path across the film.", "method": "Plane-wave PAW DFT in our DFT code, in neutral cells at the host's own lattice, with a Gaussian smearing of 0.1 eV and no vibrational terms. r²SCAN relaxed the atoms to about 0.025 eV/Å, and ran climbing-image elastic bands to 0.06, at the one k-point (¼, ¼, ¼) and without the program's default test that a top has only one unstable direction. Its energies are single points with a search for lower electronic states, on a shifted 2×2×2 mesh, with a smooth cutoff centred on 510 eV, and are extrapolated to no smearing. PBEsol and RPBE have the same structures, scaled to the host's volume in that functional, with no relaxation or search of their own, so a very low barrier can come out negative. They start from r²SCAN's state, or for a foreign guest from V to Ni afresh, with a moment on it.", "search": "The learned potential PET-MAD-S 1.6 let the guest fall, up to six times, to any lower state that it found within 2 Å or behind a barrier under 0.3 eV. It then pulled it in up to 16 directions until it rested in a well 2 Å or more away, and relaxed up to six of those paths. r²SCAN ran up to four of the lowest. From r²SCAN's start, another learned potential then made bands to up to 32 points around the guest, and r²SCAN ran up to three of the lowest. Where r²SCAN met a lower start, both searches proposed again from there, for up to six rounds in all. r²SCAN's lowest band from the last start that moves the guest 1.8 Å or more is given, with any that ends in a well preferred. In 4 of the voids a like guest's result pointed to a much lower path or site, so its path, or its whole structure with this guest in its place, was tried too, with more rounds from any lower start. ", "definitions": "The solution energy is the cell's with the guest, less the host's and that of an atom of the guest's element. Where the host relaxed to a lower state once the guest was taken out, that state is the reference (host_settled_by_eV). The barrier is the path's top over its start, and the top over the element is the sum of those two. Any settling of the glass along the path counts in its top and end. Where the guest's resting place includes the chief moves of a still lower state, which the same cell reached once a guest was taken out in another run, that one is the reference (host_settled_in_another_run_by_eV). An element's reference is its crystal, relaxed in each functional: face-centred cubic Al. A rate is (kT/h) exp(−barrier/kT), with that prefactor assumed, for a guest that is already at the start. It ignores the hop back, and so is no rate of diffusion. Neighbours lie within 0.45 Å of the sum of the two covalent radii. Charges and volumes are Bader's, and are null where the program warned of unstable basins at or beside the guest, and for Be, whose charges proved erratic. Moments are Hirshfeld's, and in a host that is otherwise no magnet a small one on the cell alone may be an artefact. atoms_near lists those within 3.6 Å of the guest, by their x, y and z from it in Å. band is at the one k-point, and gives each image's distance of the guest from its start in Å, and its energy in eV. Of the other bands, an unfinished one was usually stopped as too high, so its top is no saddle, and one to no well ends under 0.05 eV below its top. band's_warnings are the program's own codes. estimated_change_at_a_relaxed_volume_eV comes from the pressures and the bulk modulus, and isn't included in any value.", "lab_check": "This missed its check. It rests on three loose measurements of Cu's activation energy, with a mark of 25% on average. The last probably includes the energy of solution, and our mean top over the element is 58% under it. We found no value that we could use for amorphous Ta–N, Ta–Si–N, Ti–Si–N, W–N or a carbide. In 32 scored cases in metallic glasses the same barrier was on average 53% off, and too low in all. So these single hops' barriers and rates shouldn't be taken for those of long-range diffusion. No solution energy was checked.", "known_errors": "Sites differ, so in nitrides and carbides a case's mean solution energy has a standard error of about 0.24 eV (34% of its typical size), and its mean barrier one of 0.23 eV (18%). In other hosts those are 0.16 eV (26%) and 0.18 eV (16%). A missed path leaves a barrier too high, and a missed site leaves a solution energy too high and usually its barrier too low. A settling of the glass that no run exposed counts as binding, and leaves a solution energy too low. The later rounds of the search lowered the first round's top by over 0.1 eV in 161 of 791 voids. In 5% of hops the motion across the top is chiefly the host's, so the barrier of the guest's own step may differ. In 15 cases, a search twice as hard from another seed moved 90 solution energies by a mean of 0.24 eV (31% of their mean size): 22 down and 14 up by over 0.1 eV, and at worst by 2.0. It moved 88 barriers by a mean of 0.29 eV (22% of their mean size): 22 down and 24 up by over 0.1 eV, and at worst by 2.5. It moved those 15 cases' mean barriers by a mean of 0.16 eV (12% of their mean size). Going from the one k-point to the mesh moved 1309 barriers of voids and vacancies by a mean of 0.05 eV (5% of their mean size), and a 3×3×3 mesh then moved 16 voids' barriers by a mean of 0.02 eV (1% of their mean size). VASP's r²SCAN, on the same structures, differed from 23 barriers by a mean of 0.005 eV (0.5% of their mean size). The test of a top's order left 13 voids' barriers unchanged, 12 of them in metallic glasses. Three more, in trial cells of nitrides, gave no comparison, as the repeat found a lower start. No larger cell was tried.", "the_host": {"cells": "3 periodic cells with no surface, chosen from four or five for a low energy and no strong Bragg peak, though so small a cell can be partly ordered or demixed. Learned potentials quenched them from the melt (NEP89, under 1 GPa, at about 100 and 500 K/ps). The learned PET-MAD-S 1.6 annealed each briefly and kept whichever of 450 or more local disturbances, swaps of unlike atoms among them, lowered it, and r²SCAN relaxed it to about zero stress. Such a glass can still settle further, and a deposited film can be more porous, less pure or crystalline.", "atoms_in_a_cell": {"B": 80, "Ti": 40}, "in_r²SCAN_without_spin": {"density_g_cm3": 4.17, "one_cell's_rough_bulk_modulus_GPa": 210, "states_at_the_Fermi_level_per_eV_and_atom": 0.28, "mean_Bader_charges_e": {"B": -0.72, "Ti": 1.43}}}, "voids": [{"cell": 1, "doubts": ["Some of these results are doubtful; see the notes after them."], "top_over_the_element_eV": {"PBEsol": 1.56, "RPBE": 1.46}, "host_settled_by_eV": {"r²SCAN": 0.64}, "in_r²SCAN": {"start's_distance_from_the_void_Å": 0.9, "at_the_start": {"neighbours": {"B": {"count": 9, "shortest_Å": 2.31, "mean_Å": 2.37}, "Ti": {"count": 7, "shortest_Å": 2.83, "mean_Å": 3.05}}, "charge_e": 2.23, "volume_Å³": 5.1, "moment_μB": 0.0, "atoms_near": "B 0.45 -1.07 -2.00; B -0.60 -2.07 -0.88; B -1.16 2.04 0.09; B 1.86 1.46 0.15; B -1.38 1.26 -1.46; B 2.31 -0.16 0.58; B -1.68 -0.53 1.60; B 0.03 0.58 -2.35; B -1.99 -1.40 -0.01; Ti 1.64 -2.26 -0.47; Ti 0.51 2.66 -1.21; Ti 2.32 0.34 -1.83; B -1.76 1.78 1.69; Ti -0.65 -2.60 1.44; B 2.16 1.07 1.85; Ti -3.07 0.66 0.10; Ti 0.40 2.64 1.70; Ti -1.95 -0.90 -2.42; Ti 0.76 -0.02 3.21"}, "host_atoms_displaced_over_1_Å_at_the_start": {"B": 5, "Ti": 1}, "rise_in_the_cell's_pressure_on_insertion_GPa": 0.27, "estimated_change_at_a_relaxed_volume_eV": {"solution_energy": -0.01, "barrier": -0.33}, "at_the_top": {"neighbours": {"B": {"count": 6, "shortest_Å": 2.09, "mean_Å": 2.23}, "Ti": {"count": 4, "shortest_Å": 2.53, "mean_Å": 2.64}}, "charge_e": 1.68, "volume_Å³": 7.6, "moment_μB": 0.0, "cell's_moment_μB": 0.9, "atoms_near": "B -1.15 -1.71 0.33; B -1.15 -1.26 -1.26; B -0.78 1.71 -1.15; B 1.08 1.77 0.83; B 0.74 0.65 2.12; B -0.76 1.35 1.80; Ti 2.29 -0.74 0.77; Ti -2.52 0.25 0.35; Ti 1.59 1.49 -1.38; B 0.63 -1.96 1.79; Ti -1.04 -0.87 2.55; B 0.48 2.94 -0.29; B 1.26 -2.71 0.48; B -0.21 1.61 -2.76; Ti -2.10 0.27 -2.65; B -2.57 -1.89 1.27; Ti 0.11 -3.16 -1.37; B -2.49 2.08 -1.19; B -1.11 -1.87 -2.81"}, "moving_most_across_the_top": "B, 2.2 Å from the guest", "at_the_end": {"neighbours": {"B": {"count": 5, "shortest_Å": 2.15, "mean_Å": 2.19}, "Ti": {"count": 4, "shortest_Å": 2.55, "mean_Å": 2.68}}, "charge_e": 1.56, "volume_Å³": 8.4, "moment_μB": 0.0, "cell's_moment_μB": 1.0}, "jump_Å": 3.01, "neighbours_left_behind": 14, "other_atoms_that_moved_over_1_Å": ["B 2.8", "B 1.7", "B 1.6"], "band": [[0.0, 0.0], [0.0, 0.27], [0.1, 0.71], [0.1, 0.65], [0.1, 0.94], [0.1, 0.78], [1.1, 1.95], [2.3, 3.17], [2.9, 3.6], [3.1, 3.04], [3.0, 2.12]], "other_bands'_tops_eV": ["4.80", "5.35", "5.35", "6.00 (unfinished)", "6.09 (unfinished)", "6.03 (unfinished)"], "moved_with_spin": false, "rise_in_the_cell's_pressure_from_start_to_top_GPa": 3.31}, "notes_on_the_results": {"doubts": ["The host settled by 0.6 eV around this guest, so its cell is no longer quite the one that other guests met."]}}, {"cell": 1, "took_the_site_of_a_host_atom": "B", "in_r²SCAN": {"start's_distance_from_the_void_Å": 1.1, "at_the_start": {"neighbours": {"B": {"count": 4, "shortest_Å": 2.08, "mean_Å": 2.22}, "Ti": {"count": 6, "shortest_Å": 2.73, "mean_Å": 2.86}}, "charge_e": 1.55, "volume_Å³": 8.3, "moment_μB": 0.0, "atoms_near": "B -1.25 1.23 1.11; B -0.40 -2.19 0.17; B 1.14 -1.88 -0.51; B 2.15 -0.50 -0.74; B 2.00 1.17 -1.06; B -1.88 -1.81 -0.79; Ti -0.15 0.44 -2.69; Ti 1.67 -1.49 1.61; Ti -1.28 -0.76 2.39; Ti 0.33 2.72 -0.87; B 1.48 -1.44 -2.09; Ti -2.88 0.19 -0.62; Ti 2.09 1.66 1.43; B -0.45 2.65 1.44; B 0.92 -0.12 3.19; Ti -0.16 -2.77 -1.98; B -1.44 2.13 -2.26; B -0.56 -3.02 1.57; B -2.75 1.04 1.85; B -2.17 -1.09 -2.55"}, "host_atoms_displaced_over_1_Å_at_the_start": {"B": 3}, "estimated_change_at_a_relaxed_volume_eV": {"barrier": 0.01}, "at_the_top": {"neighbours": {"B": {"count": 4, "shortest_Å": 2.29, "mean_Å": 2.36}, "Ti": {"count": 6, "shortest_Å": 2.7, "mean_Å": 2.87}}, "charge_e": 1.16, "volume_Å³": 10.8, "moment_μB": 0.0, "atoms_near": "B -1.25 1.24 1.47; B -0.44 -2.32 0.02; B 1.10 -2.00 -0.62; B 2.16 -0.69 -0.89; B 0.21 0.80 2.46; B 2.07 0.97 -1.24; Ti 1.43 -1.63 1.61; Ti 0.38 2.56 -1.04; Ti -0.12 0.20 -2.82; Ti -1.38 -0.88 2.35; Ti 2.21 1.46 1.22; B -1.89 -2.11 -1.01; B -2.72 0.66 1.12; Ti -2.99 -0.16 -0.98; B 1.51 -1.67 -2.22; B -1.42 1.87 -2.42; B -0.52 -3.20 1.42; B -1.18 2.89 1.72"}, "moving_most_across_the_top": "B, 2.3 Å from the guest", "at_the_end": {"neighbours": {"B": {"count": 6, "shortest_Å": 2.19, "mean_Å": 2.25}, "Ti": {"count": 5, "shortest_Å": 2.7, "mean_Å": 2.85}}, "charge_e": 1.98, "volume_Å³": 7.5, "moment_μB": 0.0}, "jump_Å": 2.34, "neighbours_left_behind": 6, "other_atoms_that_moved_over_1_Å": ["B 2.5", "B 1.9", "B 1.3", "B 1.0"], "band": [[0.0, 0.0], [0.1, 0.02], [0.1, 0.0], [0.2, 0.37], [0.3], [0.7, 0.15], [0.8, -0.39], [0.6, -0.45], [1.4, -0.48], [2.1, -0.23], [2.3, -0.4]], "band's_warnings": ["neb_end_point"], "other_bands'_tops_eV": ["2.47", "2.47", "3.08 (unfinished)", "3.47 (unfinished)"], "moved_with_spin": false, "rise_in_the_cell's_pressure_from_start_to_top_GPa": -0.16}}, {"cell": 2, "top_over_the_element_eV": {"r²SCAN": 1.66, "PBEsol": 1.41, "RPBE": 1.55}, "in_r²SCAN": {"start's_distance_from_the_void_Å": 0.6, "at_the_start": {"neighbours": {"B": {"count": 5, "shortest_Å": 2.21, "mean_Å": 2.32}, "Ti": {"count": 5, "shortest_Å": 2.51, "mean_Å": 2.82}}, "charge_e": 1.38, "volume_Å³": 9.4, "moment_μB": 0.0, "atoms_near": "B 2.17 0.11 0.44; B 1.35 1.35 1.16; B -0.38 -0.72 2.14; B 0.00 2.32 0.47; B 0.84 -1.65 -1.67; Ti 0.53 -2.34 0.74; Ti -2.32 1.00 -0.36; B 2.26 -0.96 -0.81; B -1.92 -0.15 1.93; B 0.41 -0.57 -2.80; Ti 1.82 2.00 -1.03; Ti -1.51 -1.55 -2.10; Ti -0.38 1.65 2.64; B -0.24 3.06 -1.06; B -1.81 0.75 -2.70; B -1.22 2.27 -2.23; Ti 1.87 -0.33 2.87"}, "host_atoms_displaced_over_1_Å_at_the_start": {}, "rise_in_the_cell's_pressure_on_insertion_GPa": 1.51, "estimated_change_at_a_relaxed_volume_eV": {"solution_energy": -0.03, "barrier": -0.05}, "at_the_top": {"neighbours": {"B": {"count": 2, "shortest_Å": 2.09, "mean_Å": 2.11}, "Ti": {"count": 5, "shortest_Å": 2.39, "mean_Å": 2.67}}, "charge_e": 1.17, "volume_Å³": 10.2, "moment_μB": 0.0, "atoms_near": "B 0.81 0.04 1.93; B -0.74 0.73 1.85; Ti -1.23 1.91 -0.75; Ti 1.73 -1.60 0.50; Ti -0.43 -0.87 -2.42; B -2.40 -0.04 -1.09; Ti -1.91 -1.93 -0.05; B 0.02 -2.66 -0.77; B 1.94 -0.92 -1.95; B -0.18 -2.89 1.12; Ti -2.97 0.42 1.21; B 3.15 0.76 0.24; B 2.38 2.05 0.93; Ti -1.06 -1.39 2.82; B 1.29 -1.37 2.75; B 1.15 3.17 0.29; B 1.49 0.16 -3.06; B -0.72 1.45 -3.00; B -1.55 2.41 1.87; B 1.31 -2.62 -1.81; B 3.35 -0.20 -1.08; Ti 0.76 2.43 2.45; B -2.30 0.87 -2.55"}, "moving_most_across_the_top": "the guest", "at_the_end": {"neighbours": {"B": {"count": 3, "shortest_Å": 2.11, "mean_Å": 2.18}, "Ti": {"count": 6, "shortest_Å": 2.41, "mean_Å": 2.62}}, "charge_e": 1.23, "volume_Å³": 9.7, "moment_μB": 0.0}, "jump_Å": 1.9, "neighbours_left_behind": 6, "other_atoms_that_moved_over_1_Å": [], "band": [[0.0, 0.0], [0.2, 0.14], [0.6, 0.65], [1.0, 1.24], [1.3, 1.43], [1.6, 1.38], [1.9, 1.21]], "other_bands'_tops_eV": ["3.51 (unfinished)"], "moved_with_spin": false, "rise_in_the_cell's_pressure_from_start_to_top_GPa": 0.84}}, {"cell": 2, "took_the_site_of_a_host_atom": "B", "doubts": ["Some of these results are doubtful; see the notes after them."], "top_over_the_element_eV": {"r²SCAN": 0.94, "PBEsol": 0.61, "RPBE": 0.93}, "host_settled_by_eV": {"r²SCAN": 0.59}, "in_r²SCAN": {"start's_distance_from_the_void_Å": 3.0, "at_the_start": {"neighbours": {"B": {"count": 7, "shortest_Å": 2.15, "mean_Å": 2.29}, "Ti": {"count": 6, "shortest_Å": 2.77, "mean_Å": 2.92}}, "charge_e": 2.26, "volume_Å³": 4.7, "moment_μB": 0.0, "atoms_near": "B -1.31 -1.65 -0.43; B -1.05 1.81 -0.63; B 0.05 -2.19 0.50; B 0.48 -1.19 1.85; B 1.57 -0.33 -1.69; B -0.63 0.17 2.31; B 2.36 0.53 -0.23; B -0.12 1.73 2.08; Ti 1.22 2.07 -1.38; B -0.26 2.71 0.62; Ti 0.31 -2.20 -1.83; Ti 2.38 -1.70 0.42; Ti -1.84 -1.61 1.68; Ti 1.94 0.54 2.19; Ti -2.75 0.09 -1.17; B -1.08 1.84 -2.27; B 1.24 2.52 1.50; Ti -2.24 1.95 1.71; B 1.08 0.60 -3.20; B -1.95 -2.49 -1.68"}, "host_atoms_displaced_over_1_Å_at_the_start": {"B": 4}, "rise_in_the_cell's_pressure_on_insertion_GPa": 0.75, "estimated_change_at_a_relaxed_volume_eV": {"solution_energy": -0.03, "barrier": -0.05}, "at_the_top": {"neighbours": {"B": {"count": 4, "shortest_Å": 2.1, "mean_Å": 2.2}, "Ti": {"count": 3, "shortest_Å": 2.55, "mean_Å": 2.6}}, "charge_e": 2.02, "volume_Å³": 6.2, "moment_μB": 0.0, "atoms_near": "B 1.15 -0.28 1.73; B 0.49 -1.88 -0.98; B -1.43 1.51 -0.66; B 0.27 2.14 -0.94; Ti -0.72 -0.19 -2.44; B 1.58 1.33 1.51; Ti 0.08 -2.26 1.24; Ti -0.53 2.23 1.40; B 1.55 2.38 0.15; B -2.17 -1.84 0.13; B -0.26 -0.55 2.82; B -1.07 -2.73 -0.79; B 2.32 -1.59 1.26; B 1.90 -2.49 -0.15; B -2.57 1.02 1.74; B -0.85 2.22 -2.25; B 0.70 1.63 -2.77; B -1.54 0.62 3.09; B -2.61 2.32 0.57; B -0.15 -2.76 -2.26"}, "moving_most_across_the_top": "the guest", "at_the_end": {"neighbours": {"B": {"count": 4, "shortest_Å": 2.15, "mean_Å": 2.25}, "Ti": {"count": 5, "shortest_Å": 2.47, "mean_Å": 2.75}}, "charge_e": 2.03, "volume_Å³": 5.6, "moment_μB": 0.0, "cell's_moment_μB": 0.5}, "jump_Å": 2.77, "neighbours_left_behind": 9, "other_atoms_that_moved_over_1_Å": ["B 2.8"], "band": [[0.0, 0.0], [0.1, 0.23], [0.1, 0.89], [0.1, 1.2], [0.1, 0.84], [0.1, 0.78], [0.2, 0.82], [1.1, 1.68], [1.9, 2.06], [2.8, 1.63], [2.8, 1.68]], "band's_warnings": ["neb_end_point"], "other_bands'_tops_eV": ["2.37 (unfinished)", "2.61 (unfinished)", "3.74 (unfinished)", "5.42 (unfinished)"], "moved_with_spin": false, "rise_in_the_cell's_pressure_from_start_to_top_GPa": 0.69}, "notes_on_the_results": {"doubts": ["The host settled by 0.6 eV around this guest, so its cell is no longer quite the one that other guests met."]}}, {"cell": 3, "took_the_site_of_a_host_atom": "B", "doubts": ["Some of these results are doubtful; see the notes after them."], "top_over_the_element_eV": {"r²SCAN": 3.24, "PBEsol": 3.25, "RPBE": 3.08}, "in_r²SCAN": {"start's_distance_from_the_void_Å": 2.3, "at_the_start": {"neighbours": {"B": {"count": 5, "shortest_Å": 2.01, "mean_Å": 2.2}, "Ti": {"count": 6, "shortest_Å": 2.55, "mean_Å": 2.76}}, "charge_e": 1.76, "volume_Å³": 6.9, "moment_μB": 0.0}, "host_atoms_displaced_over_1_Å_at_the_start": {"B": 2, "Ti": 1}, "rise_in_the_cell's_pressure_on_insertion_GPa": 3.63, "estimated_change_at_a_relaxed_volume_eV": {"solution_energy": -0.22, "barrier": -0.02}, "at_the_top": {"neighbours": {"B": {"count": 5, "shortest_Å": 2.2, "mean_Å": 2.3}, "Ti": {"count": 5, "shortest_Å": 2.51, "mean_Å": 2.68}}, "charge_e": 1.63, "volume_Å³": 7.4, "moment_μB": 0.0}, "moving_most_across_the_top": "B, 2.4 Å from the guest", "at_the_end": {"neighbours": {"B": {"count": 5, "shortest_Å": 2.2, "mean_Å": 2.29}, "Ti": {"count": 5, "shortest_Å": 2.45, "mean_Å": 2.67}}, "charge_e": 1.57, "volume_Å³": 7.8, "moment_μB": 0.0}, "jump_Å": 2.32, "neighbours_left_behind": 7, "other_atoms_that_moved_over_1_Å": ["B 2.0", "B 1.9", "B 1.5"], "band": [[0.0, 0.0], [0.2, 0.3], [0.3, 0.55], [0.6, 0.62], [1.0, 0.44], [1.5, 0.5], [1.8, 0.55], [2.1, 1.41], [2.4, 1.8], [2.4, 1.66], [2.3, 1.63]], "other_bands'_tops_eV": ["2.17", "2.04 (to no well)", "2.56 (unfinished)", "2.56 (unfinished)", "2.02 (unfinished)"], "moved_with_spin": false, "rise_in_the_cell's_pressure_from_start_to_top_GPa": 0.16}, "notes_on_the_results": {"doubts": ["The motion across the top is chiefly that of other atoms, so the barrier of the hopping atom's own step may differ."]}}, {"cell": 3, "took_the_site_of_a_host_atom": "B", "top_over_the_element_eV": {"r²SCAN": 3.58, "PBEsol": 3.35, "RPBE": 3.35}, "in_r²SCAN": {"start's_distance_from_the_void_Å": 0.8, "at_the_start": {"neighbours": {"B": {"count": 6, "shortest_Å": 2.1, "mean_Å": 2.2}, "Ti": {"count": 6, "shortest_Å": 2.65, "mean_Å": 2.88}}, "charge_e": 2.16, "volume_Å³": 4.7, "moment_μB": 0.0, "atoms_near": "B 1.85 0.69 0.71; B -1.28 1.69 0.26; B -0.28 -1.83 1.08; B -0.30 1.84 -1.24; B 2.06 -0.99 -0.24; B -0.34 0.39 -2.25; B 0.94 0.91 2.20; Ti -2.40 -1.13 0.00; B -1.55 -0.75 -2.02; Ti 1.90 0.96 -1.72; Ti 0.49 -1.74 -2.06; B 1.18 -2.48 0.20; B -0.57 1.88 2.02; Ti 0.68 2.77 0.61; Ti 1.60 -1.28 2.18; B -2.86 1.16 0.20; Ti -0.86 -0.03 3.12; B -1.73 -2.09 1.94; B 3.33 -0.01 0.36; B 2.80 2.11 0.14; Ti -2.53 1.29 -2.07"}, "host_atoms_displaced_over_1_Å_at_the_start": {"B": 1}, "rise_in_the_cell's_pressure_on_insertion_GPa": 2.13, "estimated_change_at_a_relaxed_volume_eV": {"solution_energy": -0.08, "barrier": -0.14}, "at_the_top": {"neighbours": {"B": {"count": 4, "shortest_Å": 2.0, "mean_Å": 2.11}, "Ti": {"count": 5, "shortest_Å": 2.52, "mean_Å": 2.81}}, "charge_e": 1.88, "volume_Å³": 6.8, "moment_μB": 0.0}, "moving_most_across_the_top": "the guest", "at_the_end": {"neighbours": {"B": {"count": 7, "shortest_Å": 2.05, "mean_Å": 2.25}, "Ti": {"count": 4, "shortest_Å": 2.41, "mean_Å": 2.6}}, "charge_e": 1.9, "volume_Å³": 5.6, "moment_μB": 0.0}, "jump_Å": 3.51, "neighbours_left_behind": 10, "other_atoms_that_moved_over_1_Å": ["B 2.7"], "band": [[0.0, 0.0], [0.2, 0.4], [0.2, 1.02], [0.2, 0.92], [0.2, 2.0], [0.1, 1.75], [0.1, 1.14], [0.4, 1.11], [1.4, 2.08], [2.5, 3.17], [3.5, 2.72]], "other_bands'_tops_eV": ["3.62 (unfinished)", "4.14 (unfinished)", "4.75 (unfinished)"], "moved_with_spin": false, "rise_in_the_cell's_pressure_from_start_to_top_GPa": 1.48}}], "run_times": ["a search for paths on the learned potential PET-MAD-S 1.6 (121 atoms): 4,931 s on 16 vCPUs (AMD EPYC).", "r²SCAN relaxations and elastic bands in our DFT code, for a guest in a void, 12 runs (121 atoms): 17 to 52 s each on one H200.", "searches for saddles and their ends with a learned potential, and not DFT, 8 runs (121 atoms): 41 to 198 s each on one shared H100.", "r²SCAN relaxations and elastic bands in our DFT code, for a guest in a void, 8 runs (121 atoms): 17 to 52 s each on one H100.", "searches for lower electronic states, and single points in r²SCAN, PBEsol and RPBE, in our DFT code, 6 runs (120 to 121 atoms): 22 to 71 s each on one H100.", "searches for lower electronic states, and single points in r²SCAN, PBEsol and RPBE, in our DFT code, 6 runs (120 to 121 atoms): 23 to 91 s each on one H200.", "a search for paths on the learned potential PET-MAD-S 1.6, 2 runs (121 atoms): 1,432 to 2,421 s each on 4 vCPUs (AMD EPYC).", "r²SCAN relaxation of an element's crystal in our DFT code (1 atoms): 6 s on 8 vCPUs (AMD EPYC).", "PBEsol relaxation of an element's crystal in our DFT code (1 atoms): 5 s on 8 vCPUs (AMD EPYC).", "RPBE relaxation of an element's crystal in our DFT code (1 atoms): 6 s on 8 vCPUs (AMD EPYC)."]}